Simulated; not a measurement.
{"formula": "Ca4AgAuN2", "space_group": "Amm2", "property": "orbital make-up of the electronic states", "method": {"name": "r²SCAN, with Löwdin's projections of the states", "program": "our DFT code", "known_error": "In our tests on 61 crystals, our DFT code and VASP agreed within 0.05 eV on a centre and 1 point on a share nine times in ten, but another choice of orbitals often changes a share by 10 to 60% of itself, and typically moves a centre by 0.1 eV, or by 0.3 for an early metal's d and 0.7 for a metal's p."}, "notes": ["Our DFT code projects the states on free atoms' orbitals, made orthogonal by Löwdin's method, and our own script averages over energy, so counts and shares are approximate.", "A shell's centre is the mean energy of the middle 80% of its filled states, over all its element's atoms, and its marks are the means around their 10% and 90% points. Its count includes its share of the bonds, so a formally empty shell has one too.", "What a shell has below the lowest energy that is counted, as in the 2s bands of N, O and F, is left out, so its count can be short.", "Energies are from the Fermi level, and states are counted down to −12 eV. A shell may have gaps between its marks, so its centre is a mean and needn't be a level. Weight in a distant band can pull a mark far out, and the centre too.", "Densities of states are of both spins, and are converged to about 5%, except beside narrow peaks and in dips. Those at the Fermi level are averaged over about 0.1 eV, so beside a steep edge they take in its tail.", "The empty d shell of Ca is projected on for the shares, and not for the counts.", "The d shell of Ca is wide enough to take in part of the neighbours' states, so its weight at the Fermi level can be too high.", "These states are calculated without spin–orbit coupling, which would split Au 5d."], "caution": "Some of these results are doubtful; see the notes after them.", "values": {"filled_shells": {"Ag 4d": {"electrons_per_atom": 9.9, "centre_eV": -4.84, "lower_mark_eV": -5.5, "upper_mark_eV": -3.8}, "Au 5d": {"electrons_per_atom": 9.9, "centre_eV": -4.31, "lower_mark_eV": -5.3, "upper_mark_eV": -3.6}, "N 2p": {"electrons_per_atom": 4.8, "centre_eV": -1.5, "lower_mark_eV": -2.4, "upper_mark_eV": -1.0}}, "states_at_the_fermi_level_per_eV_per_atom": 0.048, "mean_states_per_eV_per_atom_in_ranges_from_the_fermi_level": {"−1.5 to 0 eV": 0.65, "−0.3 to 0 eV": 0.11, "0 to 0.3 eV": 0.068, "0 to 1.5 eV": 0.32}, "shares_at_the_fermi_level_percent": {"Ca 3d": 29, "N 2p": 17, "Au 5d": 1, "Ag 4d": 1, "the rest": 51}, "states_at_the_fermi_level_per_eV_per_atom_of_its_element": {"Ca 3d": 0.028, "Ag 4d": 0.004, "Au 5d": 0.005, "N 2p": 0.033}}, "structure": {"cell": {"a": 4.917, "b": 3.543, "c": 18.259}, "sites": [["Ca", "2a", 0, 0, 0], ["Ca", "2a", 0, 0, 0.1775], ["Ca", "2b", 0.5, 0, 0.3891], ["Ca", "2b", 0.5, 0, 0.5669], ["Ag", "2a", 0, 0, 0.8223], ["Au", "2b", 0.5, 0, 0.7447], ["N", "2a", 0, 0, 0.5897], ["N", "2b", 0.5, 0, 0.9764]], "relaxed_in": "r²SCAN", "starting_structure": "a calculated one from the Open Quantum Materials Database"}, "ground_state": {"method": "r²SCAN", "program": "our DFT code", "energy_above_hull_meV_per_atom": 0, "magnetic_order": "none"}, "notes_on_the_results": {"notes": ["Within 1.5 eV of the Fermi level the density of states, per eV and atom and averaged over about 0.1 eV, is highest (2.06) at −1.25 eV. It stays above half of that from −1.53 to −1.02 eV, which reaches beyond those 1.5 eV. Within 1.5 eV of the Fermi level it is lowest (0.025) at +0.05 eV.", "The rest of the states lies in shells that aren't named, such as most elements' outer s, or in no orbital, as between the atoms. At the Fermi level it is so large that the named shells are a poor description. Most metals' empty p shells aren't projected on, so their neighbours' counts and shares take in part of that weight.", "The remaining notes are on the crystal's structure and ground state.", "The ground state's bands, in r²SCAN, touch or overlap only slightly, and that functional can close a real gap."]}, "run_times": {"this_property": ["Our DFT code, r²SCAN single point with density of states, 2 runs (8 atoms, 486 k-points, 5,054-point k-mesh for the density of states): 82 to 84 s each on 16 vCPUs (AMD EPYC).", "Of these, the runs added for the analysis of the shells (methods run: r²SCAN) used 22 vCPU-minutes.", "Of these, the runs added for the analysis of the Fermi level (methods run: r²SCAN) used 22 vCPU-minutes.", "A calculation may also rest on runs that weren't added for it."]}}